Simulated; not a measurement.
{"property": "core-level binding energies and their shifts (XPS)", "surface": "bare GaAs(110)", "species": "HBr (hydrogen bromide), after a reaction on the surface. It is split into Br (bonded to the surface's Ga) and H (bonded to the surface's As). Within the adsorbate 1 Br–H bond opened.", "series": ["Core levels of the products of the adsorption of the hydrides of Ge, As, Se and Br on bare GaAs(110), changing the element", "Core levels of the products of the adsorption of the hydrogen halides on bare GaAs(110), changing the halogen", "Core levels of the products of the adsorption of HBr on the bare (110) faces of zinc-blende semiconductors, changing the compound"], "slab": "The slab was cut from the bulk crystal, with 5 atomic layers and a bare, relaxed back. The lowest 2 are held. Here its cell has 30 Ga, 30 As, Br and H in all, on 1.35 nm², which makes 0.74 of the added species per nm².", "definition": "A binding energy is the energy that takes one electron out of that atom's core shell, with the other electrons relaxed and the nuclei held, as in the main line of an X-ray photoelectron spectrum (XPS). It counts from the clean face's vacuum level, with the substrate's own lines held where they are on the clean face, as spectra are aligned in practice. A measured spectrum counts from the sample's Fermi level, and so lies several eV lower, so it's the distances between the lines here, the substrate's included, that compare with one. A shift is this line less the other, so that a positive one is a higher binding energy. Its initial-state part is the change in the depth of the shell's Kohn–Sham level without a hole, and its final-state part is the rest, which is negative where the hole is better screened. Satellites, multiplets and vibrations are left out.", "method": "Plane-wave PAW DFT in VASP 6.6.1, in r²SCAN, HSE06 and PBEsol, all on that one structure, with a cutoff of 450 eV, real-space projectors, Gaussian smearing of 0.05 eV, a shifted 2×2 mesh, and the Coulomb kernel cut off across the vacuum. The PAW files are Ga_d, As_GW, Br_GW and H. Each energy is the difference of two self-consistent total energies, with and without the hole (ΔSCF). The hole is spherical and has no spin, and the rest of the core is frozen. The runs have no spin. The electron leaves the slab. Our own classical correction turns the thin slab, with a hole in every cell, into a thick solid with one hole. It treats the hole as a charge in a layered dielectric (after Komsa and Pasquarello, Phys. Rev. Lett. 110, 095505, 2013), whose permittivity is the slab's own answer to a field in r²SCAN. With a hole the bands' fillings are held, with few or no empty bands, so VASP's warnings of too few bands and of their order are expected. The energy is minimised until a step gains under 3 meV, or for at most 16 steps (twice, if those still gain over 30), in PBEsol from the ground state's orbitals, and then in each other functional from the last one's. That aims at the state which grows out of the ground state, though where the hole pulls an empty level down, electrons can drift into it. HSE06 took one point of that mesh, plus r²SCAN's change from there to the whole mesh. Charges are Bader's, from critic2, and count the hole's own. They're only a rough guide to a shift, since a hole makes its atom's basin swell, and the border between two atoms of one element moves easily. So a species' gain of Bader electrons overstates what the hole draws from the slab, most of all where its atom is bonded to the surface. A bond here is a distance within about 0.4 Å of the sum of two covalent radii.", "scale": "The calculation gives only differences, so each functional is made to match one measured line of each element, which no shift depends on: Br 3d5/2 at 77.36 eV in HBr gas (as given by Beach, 1985); Ga 2p3/2 at 1116.4 eV from the Fermi level in gallium (as given by the X-Ray Data Booklet), with HSE06 made to match r²SCAN on GaMe3 gas instead; As 3d5/2 at 41.7 eV from the Fermi level in arsenic (as given by the X-Ray Data Booklet), with HSE06 made to match r²SCAN on AsH3 gas instead. ", "known_errors": "Our lab check was on bare and ended faces of Si, Ge, diamond and SiC, small organic molecules on Si and Ge, and bare III–V faces. r²SCAN missed 31 measured shifts between two lines of one element in one sample by 0.12 eV on average, or 25% of their mean size (HSE06 by 0.12 eV and PBEsol by 0.14 eV), and by 0.6 at most, and had the right sign in 24 of the 25 of 0.2 eV or more. It missed 6 distances between lines of unlike elements by 0.17 eV on average, or 0.06% (HSE06 by 0.16 eV and PBEsol by 0.24 eV), and by 0.3 at most. In a change of those from one species or surface to another it missed by 0.23 eV, or 25% of the changes' mean size. That met our own marks. It had no case like this one, with such a species on this sort of substrate, so these values' errors may be larger. The scale of Ga and As is set in a metallic crystal, and carries over to other materials less well. On such scales r²SCAN's binding energies of gases were off from measurements by -0.1 to +0.1 eV for Sn, -1.2 to -0.3 eV for Ti, -1.1 to -0.3 eV for Cr, +0.3 to +0.4 eV for Fe and +0.2 to +0.9 eV for Co (at most 0.3%), and no other element was tested. A distance between such a line and another element's has that error too, and shifts between like compounds should be surer. On the molecules by which we chose the PAW files, r²SCAN's shifts differed on average from those of all-electron PySCF, whose whole core relaxes, by 0.08 eV for Br (3%; 4 molecules; 0.01 eV in the final-state part alone), 0.04 eV for Ga (2%; 4 molecules; 0.29 eV in the final-state part alone) and 0.07 eV for As (3%; 3 molecules; 0.03 eV in the final-state part alone). In tests on a few insulators and semiconductors, a line moved by 0.03 eV on average and 0.16 at most with the holes twice as far apart, at the same coverage (21 holes, in PBEsol); by 0.03 eV on average and 0.10 at most with a thicker slab (9 holes, in PBEsol); by 0.01 eV on average and 0.08 at most with a finer k-mesh (15 holes, in PBEsol); by 0.03 eV on average and 0.13 at most with a cutoff of 600 eV and exact projectors (9 holes, in r²SCAN). Between our thin slabs of one compound, the distance of the substrate's own lines from each other varies by up to about 0.4 eV (0.7 in SrTiO₃). No shift of a surface species from a free molecule was checked against measurements, and such a one also has the error of the face's vacuum level. The lines are for this coverage, and include the field of the species in the other cells. In three PBEsol tests outside metals, a quarter of the coverage moved a line by 0.14 to 0.37 eV, or 14 to 27% of the species' change to the vacuum level. A line also depends on its structure: bonds 0.02 Å shorter moved one molecule's Hf 4f by 0.22 eV.", "substrate": {"about": "Its own lines are of a hole on one atom near the clean slab's middle, which is only 4 Å under its outermost atoms, moved by their initial-state shifts to the mean of that element's atoms there.", "binding_energy_eV": {"Ga 2p3/2": {"r²SCAN": 1121.82, "HSE06": 1121.84, "PBEsol": 1121.66}, "As 3d5/2": {"r²SCAN": 45.7, "HSE06": 45.74, "PBEsol": 45.76}}, "electronic_permittivity_in_the_slab's_middle_in_r²SCAN": 12.2, "change_of_the_vacuum_level_from_the_clean_face's_in_r²SCAN_eV": 0.3}, "lines": [{"line": "Br 3d5/2", "atom": "Br1", "which_is": "Br, bonded to Ga of the surface", "atoms_like_it_with_itself": 1, "bond_lengths_ang": {"surface Ga": [2.38]}, "height_over_the_clean_face's_outermost_heavy_atom_ang": 1.6, "binding_energy_eV": {"r²SCAN": 73.02, "HSE06": 72.98, "PBEsol": 73.09}, "shifts": [{"from": "free HBr's Br bonded to H", "eV": {"r²SCAN": -4.34, "HSE06": -4.38, "PBEsol": -4.27}, "initial-state_part_in_r²SCAN_eV": -1.33, "final-state_part_in_r²SCAN_eV": -3.01}], "in_r²SCAN": {"bader_charge_without_and_with_the_hole_e": [-0.58, 0.08], "species'_gain_of_bader_electrons_with_the_hole": 0.33, "correction_for_the_hole's_images_already_included_eV": 2.3}}, {"line": "Ga 2p3/2", "atom": "Ga2", "which_is": "surface Ga bonded to 3 As, and to Br of the species", "atoms_like_it_with_itself": 1, "bond_lengths_ang": {"As": [2.46, 2.47, 2.48], "species Br": [2.38]}, "height_over_the_clean_face's_outermost_heavy_atom_ang": -0.2, "binding_energy_eV": {"r²SCAN": 1121.57, "HSE06": 1121.59, "PBEsol": 1121.45}, "shifts": [{"from": "the substrate's own line", "eV": {"r²SCAN": -0.25, "HSE06": -0.24, "PBEsol": -0.21}, "initial-state_part_in_r²SCAN_eV": -0.57, "final-state_part_in_r²SCAN_eV": 0.32}], "in_r²SCAN": {"bader_charge_without_and_with_the_hole_e": [0.84, 0.81], "correction_for_the_hole's_images_already_included_eV": 2.11}}, {"line": "As 3d5/2", "atom": "As3", "which_is": "surface As bonded to H and 3 Ga", "atoms_like_it_with_itself": 1, "bond_lengths_ang": {"H": [1.51], "Ga": [2.45, 2.46, 2.5]}, "height_over_the_clean_face's_outermost_heavy_atom_ang": -0.4, "binding_energy_eV": {"r²SCAN": 46.51, "HSE06": 46.55, "PBEsol": 46.47}, "shifts": [{"from": "the substrate's own line", "eV": {"r²SCAN": 0.82, "HSE06": 0.82, "PBEsol": 0.71}, "initial-state_part_in_r²SCAN_eV": 0.47, "final-state_part_in_r²SCAN_eV": 0.35}], "in_r²SCAN": {"bader_charge_without_and_with_the_hole_e": [-0.32, -0.42], "correction_for_the_hole's_images_already_included_eV": 2.06}}], "agreement_of_the_functionals": {"shifts_whose_sign_they_agree_on": 3, "shifts_whose_sign_they_disagree_on": 0, "their_mean_span": "0.08 eV, or 5% of the shifts' mean size"}, "clean_face's_top_atoms'_binding_energies_in_r²SCAN_eV": ["As bonded to 3 Ga, 0.0 Å deep: 45.49", "Ga bonded to 3 As, 0.7 Å deep: 1122.11"], "structure": {"about": "In Å, with z along the outward normal. The atoms with lines are numbered, and the rest of the species and the slab's nearest atoms follow.", "cell_ang": [[11.98, 0.0, 0.0], [0.0, 11.295, 0.0], [0.0, 0.0, 21.0]], "atoms": ["Br1 0.00 0.00 0.00", "Ga2 -0.10 1.50 -1.84", "As3 1.86 -3.03 -1.96", "H 1.85 -2.08 -0.79", "Ga 4.07 -4.05 -2.29", "Ga -0.35 -4.04 -2.27", "As 1.86 2.96 -1.57", "As -2.10 2.93 -1.57", "As -0.14 -0.03 -3.79", "Ga 1.83 -1.43 -3.89"]}, "run_times": ["the ground state of a slab in VASP, in PBEsol and then r²SCAN, with its answer to a field (62 atoms): 600 s on 16 vCPUs (Intel Xeon).", "the ground state of a slab in VASP, in PBEsol and then r²SCAN and then HSE06 (62 atoms): 987 s on 16 vCPUs (AMD EPYC).", "a core hole of a slab in VASP, in PBEsol and then r²SCAN, 3 runs (62 atoms): 327 to 388 s each on 16 vCPUs (AMD EPYC, Intel Xeon).", "a core hole of a slab in VASP, in PBEsol and then r²SCAN and then HSE06, 3 runs (62 atoms): 729 to 960 s each on 16 vCPUs (AMD EPYC)."]}